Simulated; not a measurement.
{"formula": "Cr2Pd9In", "space_group": "P4/mmm", "property": "magnetocrystalline anisotropy and orbital moments", "method": {"name": "r²SCAN with spin–orbit coupling, in the projected form, by second variation, summed by tetrahedra", "program": "dft", "known_error": "On 20 ferromagnetic metals in our tests, given their measured structures and orders, it had the measured easy direction for 16 and the anisotropy constant within a factor of two for 10, but another order can reverse its sign. r²SCAN has no unique form for spins that can tilt. On 60 random magnets with small cells, in the DFT code but with smearing, older PAW data and coarser k-meshes, the spin–orbit part in its multicollinear form, which we trust less, differed from the projected form's by a median of 21%, and had the other sign for 6. In the projected form, second variation came within 10% of self-consistent runs for 56 of the 58 of those that had both."}, "notes": ["The anisotropy is for 0 K, and includes the dipolar energy. We haven't tested the orbital moments against measurements.", "The remaining notes are on the crystal's structure and ground state.", "r²SCAN puts the magnetic metals Cr, Fe and Co too low in energy beside many of their compounds, so one that has been made can seem unstable, most of all where that element is among its competing phases.", "r²SCAN can give a metal moments that are too large, or that the real one lacks, and can choose the wrong order."], "structure": {"cell": {"a": 3.925, "c": 11.797}, "sites": [["Cr", "2g", 0, 0, 0.3373], ["Pd", "1c", 0.5, 0.5, 0], ["Pd", "2e", 0, 0.5, 0.5], ["Pd", "2h", 0.5, 0.5, 0.3374], ["Pd", "4i", 0, 0.5, 0.174], ["In", "1a", 0, 0, 0]], "relaxed_in": "r²SCAN", "starting_structure": "a calculated one from the Alexandria database"}, "values": {"anisotropy_constant_MJ_per_m3": -0.23, "anisotropy_energy_meV_per_magnetic_atom": -0.13, "easy_plane_at_right_angles_to": "c", "direction_is_clear_of_the_k_point_error": true, "orbital_moments_μB": {"spins along c": {"Cr": 0.017}, "spins along a": {"Cr": 0.016}}}, "ground_state": {"method": "r²SCAN", "program": "dft", "energy_above_hull_meV_per_atom": 10, "magnetic_order": "antiferromagnetic"}, "notes_on_the_results": {"notes": ["In the calculated order, spins are opposed in all of the Cr–Cr pairs at 3.84 Å and in all at 3.93 Å. The real crystal's pattern can be another.", "Spin–orbit coupling is added to the collinear state by second variation. In r²SCAN the spin moments within atomic spheres are Cr ±3.41 μB.", "The spins lie in the plane at right angles to c. Along c they cost 0.128 meV per magnetic atom more, so K = −0.225 MJ/m³, to within about 0.039 from the k-points and how they are summed.", "In meV per magnetic atom, the energy along a less that along c is made of −0.110 from spin–orbit coupling in second variation with smearing, −0.027 from removing the smearing and +0.009 from the dipolar fields between the atoms (without a sample's shape). Half the change in each element's spin–orbit energy is Cr +0.010, Pd −0.136, In +0.008. That splits what two elements cause together equally between them, and would add up to the first part if second order were exact.", "Orbital moments are means over a site's atoms, projected on orthogonalised (Löwdin) atomic orbitals, in second variation, and positive where parallel to the atom's spin.", "The dipolar part is summed over the spin density of the run without spin–orbit coupling. It leaves out each atom's field on itself, taking an atom to be all the points that lie nearest to it.", "In its projected form, r²SCAN sees the spin density only along the direction that is being tested, so a tilt of the spins away from that direction has no exchange field.", "The finest k-mesh has 3,969 points. The directions' energies are summed on it by tetrahedra, which have no smearing but converge more slowly with the k-mesh. The density, the spin and orbital moments and the elements' shares have a Gaussian smearing of 0.1 eV. The PAW data and the cutoff, of 528 eV, are the defaults of the DFT code."]}, "run_times": {"this_property": ["r²SCAN single point (24 atoms, 147 k-points, spin-polarised): 98 s on 8 vCPUs (Intel Xeon).", "NumPy and SciPy, dipolar sum over the spin density: 34 s on 8 vCPUs (Intel Xeon).", "r²SCAN single point with force-theorem magnetic anisotropy, continued from the converged state, 2 runs (24 atoms, 147 k-points, spin-polarised): 17 min (1,176-point k-mesh for the non-self-consistent bands) and 41 min (3,969-point k-mesh for the non-self-consistent bands) on 8 vCPUs (Intel Xeon).", "Together these used 8.1 vCPU-hours."]}}